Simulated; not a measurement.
{"formula": "RbKMnCl6", "space_group": "P312", "property": "magnetic ground state among collinear orders", "method": {"name": "r²SCAN+U+rVV10 (U = 1.7 eV on Mn)", "program": "dft", "known_error": "On oxides and halides with a U in our tests, it told rightly whether a magnet has a net moment or is an antiferromagnet in 158 of 184, missed measured ordered moments by 0.3 μB on average, and gave an order to 10 of 11 that really have none. Its competing phases and elements may have used any of our builds. Put on one zero, their energies agreed within 0.13 meV per atom in nine of ten, but about one magnetic run in fifty ended in another state."}, "notes": ["The moments are spins alone, and a site's is that within a sphere whose radius is about 0.4 of its atom's shortest bond.", "In our tests on five chlorides and bromides, the gap in r²SCAN with a U was up to 1.5 eV too narrow."], "caution": "Some of these results are doubtful; see the notes after them.", "values": {"magnetic_order": "ferromagnetic", "kind_of_order_is_decided_in_this_method": false, "net_moment_μB_per_formula_unit": 3.0, "magnetisation_T": 0.12, "site_moments_μB": {"Mn": 3.15, "Cl": -0.05}, "list_of_orders": [{"order": "spins opposed in all of the Mn–Mn pairs at 6.19 Å and none at 7.27 Å", "energy_meV_per_magnetic_atom": -0.1}, {"order": "parallel spins", "energy_meV_per_magnetic_atom": 0}, {"order": "spins opposed in all of the Mn–Mn pairs at 6.19 Å and 2/3 at 7.27 Å", "energy_meV_per_magnetic_atom": 0.0}, {"order": "spins opposed in none of the Mn–Mn pairs at 6.19 Å and 2/3 at 7.27 Å", "energy_meV_per_magnetic_atom": 0.0}]}, "structure": {"cell": {"a": 7.269, "c": 6.187}, "sites": [["Rb", "1a", 0, 0, 0], ["K", "1d", "1/3", "2/3", 0.5], ["Mn", "1f", "2/3", "1/3", 0.5], ["Cl", "6l", 0.4107, 0.0766, 0.7161]], "relaxed_in": "r²SCAN+U+rVV10 (U = 1.7 eV on Mn)", "starting_structure": "a calculated one from the Alexandria database"}, "ground_state": {"method": "r²SCAN+U+rVV10", "program": "dft", "energy_above_hull_meV_per_atom": 128}, "notes_on_the_results": {"notes": ["By their coarse meshes of k-points, the list's energies can be several meV off.", "The lowest orders that were compared lie within 1 meV per magnetic atom of each other, so in this method the crystal would order only below about 10 K, if at all, unless other pairs of spins couple more strongly.", "The magnetic order is undecided, since the lowest states are too close to rank with confidence. One of them has opposed spins and no net moment, and the values are for another.", "This is the lowest state found from four collinear starts. The list's distances and energies, per Mn, are from rougher runs with fewer k-points, on the structure relaxed from parallel spins. With the full k-points, and relaxed only where that promised a gain, the best other state lies within 0.1 meV per Mn of it. The gap depends on the order: in r²SCAN+U+rVV10 and on the same k-points, another state, with opposed spins and no net moment, has a gap that is 0.06 eV wider."]}}